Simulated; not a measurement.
{"formula": "CuSiO3·H2O", "space_group": "R-3", "property": "the elastic constants, and the bulk, shear and Young's moduli, in a hybrid", "method": {"name": "small strains in a hybrid, starting from the crystal as relaxed in PBE0", "program": "dft", "run_in": "PBE0", "as_run": ["The DFT code strained the relaxed crystal in PBE0. Its stresses aren't corrected for its coarse k-mesh, since we make no such correction for a magnetic insulator."], "in_general": "The crystal is strained slightly along each independent direction, in the hybrid that relaxed it and its own magnetic order. Each cell's atoms are relaxed on a coarse k-mesh, and r²SCAN's change of stress on a fine one corrects for that, except in a magnetic or correlated insulator, or where a strain nearly closes r²SCAN's gap. The moduli are Hill's means at 0 K. The DFT code relaxes the crystal and each strained cell's atoms, and gives the stresses. Our own scripts combine them and fit the constants."}, "notes": ["The DFT code strained the relaxed crystal in PBE0. Its stresses aren't corrected for its coarse k-mesh, since we make no such correction for a magnetic insulator."], "values": {"bulk_modulus_in_GPa": 99, "shear_modulus_in_GPa": 45, "Young's_modulus_in_GPa": 118}, "structure": {"cell": {"a": 14.62, "c": 7.766}, "sites": [["Cu", "18f", 0.0036, 0.4066, 0.436], ["H", "18f", 0.0294, 0.1513, 0.9542], ["H", "18f", 0.0596, 0.8872, 0.1917], ["Si", "18f", 0.0407, 0.8241, 0.5416], ["O", "18f", 0.017, 0.7189, 0.4371], ["O", "18f", 0.0419, 0.8624, 0.0738], ["O", "18f", 0.0656, 0.5591, 0.3814], ["O", "18f", 0.0719, 0.1802, 0.4169]], "relaxed_in": "PBE0", "starting_structure": "a measured one from the Crystallography Open Database"}, "notes_on_the_results": {"notes": ["Elastic constants in GPa (atoms relaxed under strains of about 1%, x along a and y in the plane of a and b, averaged over magnetic domains): C₁₁ = 160, C₁₂ = 72.4, C₁₃ = 61.8, C₃₃ = 177, C₄₄ = 45.6, C₁₄ = 10.6, C₁₅ = 6.2.", "A polycrystal, by Hill's mean: bulk modulus 98.8 GPa, shear modulus 45.3 GPa, Young's modulus 118 GPa, Poisson's ratio 0.30."]}, "run_times": {"this_calculation": ["PBE0 relaxation in a fixed cell for the elastic constants, 13 runs (48 atoms, 18 k-points, spin-polarised): from 2.2 min to 6.2 min (both of those: 6 steps) on 32 vCPUs, summing to 50 min."]}}